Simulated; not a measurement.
{"formula": "Ba3GaO5", "space_group": "I4/mcm", "property": "plasma frequency and Fermi velocity", "method": {"name": "r²SCAN", "program": "The DFT code and BoltzTraP2 26.3.1", "known_error": "In our tests on 28 metals, its plasma frequencies missed the measured ones by 13% in the median and were mostly too high, most of all in the magnets Fe and FeSn, at 1.7 and 2.6 times the measured."}, "notes": ["BoltzTraP2 interpolated the bands from 1183 irreducible k-points. The sums over the Fermi surface are at 300 K, without spin–orbit coupling. The plasma frequency is Drude's, unscreened. All electrons are taken to have one mean free path λ, which isn't calculated. Correlations that make electrons heavier are left out.", "These are the figures of the magnetic order that is given, and can change much with that order.", "The remaining notes are on the crystal's structure and ground state.", "Without a U, r²SCAN can turn an insulating oxide or halide with moments into a metal.", "r²SCAN can give a metal moments that are too large, or that the real one lacks, and can choose the wrong order."], "structure": {"cell": {"a": 7.233, "c": 11.838}, "sites": [["Ba", "4a", 0, 0, 0.25], ["Ba", "8h", 0.1745, 0.6745, 0], ["Ga", "4b", 0, 0.5, 0.25], ["O", "4c", 0, 0, 0], ["O", "16l", 0.1401, 0.6401, 0.3489]], "relaxed_in": "r²SCAN", "starting_structure": "a calculated one from the Alexandria database"}, "values": {"plasma_frequency_eV": 1.3, "rms_fermi_velocity_1e5_m_per_s": 1.35, "resistivity_times_mean_free_path_1e-16_ohm_m2": 44.5, "lowest_plasma_frequency_eV": 0.8, "highest_plasma_frequency_eV": 1.49, "resistivity_times_mean_free_path_along_best_axis_1e-16_ohm_m2": 36.9, "resistivity_times_mean_free_path_along_worst_axis_1e-16_ohm_m2": 75.4, "spin_polarisation_of_current_percent": -100}, "ground_state": {"method": "r²SCAN", "program": "dft", "energy_above_hull_meV_per_atom": 57, "magnetic_order": "ferromagnetic"}, "notes_on_the_results": {"notes": ["The plasma frequency is 1.49 eV in the ab plane and 0.80 along c, with a root mean square of 1.30.", "The resistivity times λ is 36.9 × 10⁻¹⁶ Ω m² in the ab plane and 75.4 along c, with a harmonic mean of 44.5.", "The mean plasma frequency is 0.00 eV for the majority spin and 1.30 eV for the minority spin, which add in squares. In these sums the two spins have 0.00 and 0.62 states per eV and atom. With one relaxation time, the current's spin polarisation is 100%, in favour of the minority spin."]}, "run_times": {"this_property": ["r²SCAN single point with band energies, 10 runs (18 atoms, 400 k-points, spin-polarised): from 20 s (bands at 30 k-points) to 86 s (bands at 452 k-points) on 16 vCPUs (AMD EPYC), summing to 8.4 min.", "BoltzTraP2, band interpolation and Boltzmann transport, 5 runs (18 atoms, 16 bands): from 6 s (180 irreducible k-points) to 21 s (1,183 irreducible k-points) on 4 vCPUs (AMD EPYC), summing to 51 s.", "Together these used 2.3 vCPU-hours."]}}